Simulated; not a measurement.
{"formula": "Nb6NiRu5", "space_group": "C2/m", "property": "orbital make-up of the electronic states", "method": {"name": "r²SCAN, with Löwdin's projections of the states", "program": "our DFT code", "known_error": "In our tests on 61 crystals, our DFT code and VASP agreed within 0.05 eV on a centre and 1 point on a share nine times in ten, but another choice of orbitals often changes a share by 10 to 60% of itself, and typically moves a centre by 0.1 eV, or by 0.3 for an early metal's d and 0.7 for a metal's p."}, "notes": ["Our DFT code projects the states on free atoms' orbitals, made orthogonal by Löwdin's method, and our own script averages over energy, so counts and shares are approximate.", "A shell's centre is the mean energy of the middle 80% of its filled states, over all its element's atoms, and its marks are the means around their 10% and 90% points. Its count includes its share of the bonds, so a formally empty shell has one too.", "Energies are from the Fermi level, and states are counted down to −12 eV, or −17 for Nb 4d. A shell may have gaps between its marks, so its centre is a mean and needn't be a level. Weight in a distant band can pull a mark far out, and the centre too.", "Densities of states are of both spins, and are converged to about 5%, except beside narrow peaks and in dips. Those at the Fermi level are averaged over about 0.1 eV, so beside a steep edge they take in its tail.", "The rest of the states lies in shells that aren't named, such as most elements' outer s, or in no orbital, as between the atoms. Most metals' empty p shells aren't projected on, so their neighbours' counts and shares take in part of that weight."], "values": {"filled_shells": {"Nb 4d": {"electrons_per_atom": 4.1, "centre_eV": -2.81, "lower_mark_eV": -4.8, "upper_mark_eV": -0.4}, "Ni 3d": {"electrons_per_atom": 8.8, "centre_eV": -2.16, "lower_mark_eV": -3.6, "upper_mark_eV": -0.8}, "Ru 4d": {"electrons_per_atom": 7.3, "centre_eV": -2.93, "lower_mark_eV": -4.7, "upper_mark_eV": -1.1}}, "states_at_the_fermi_level_per_eV_per_atom": 0.72, "mean_states_per_eV_per_atom_in_ranges_from_the_fermi_level": {"−1.5 to 0 eV": 0.86, "−0.3 to 0 eV": 0.89, "0 to 0.3 eV": 0.77, "0 to 1.5 eV": 0.91}, "shares_at_the_fermi_level_percent": {"Nb 4d": 54, "Ru 4d": 30, "Ni 3d": 5, "the rest": 10}, "states_at_the_fermi_level_per_eV_per_atom_of_its_element": {"Nb 4d": 0.78, "Ni 3d": 0.42, "Ru 4d": 0.53}}, "structure": {"cell": {"a": 13.604, "b": 6.112, "c": 4.547, "beta": 100.3}, "sites": [["Nb", "4g", 0, 0.2464, 0], ["Nb", "8j", 0.1598, 0.2515, 0.6996], ["Ni", "2c", 0, 0, 0.5], ["Ru", "2d", 0, 0.5, 0.5], ["Ru", "4i", 0.1705, 0, 0.2143], ["Ru", "4i", 0.3233, 0, 0.7921]], "relaxed_in": "r²SCAN", "starting_structure": "a calculated one from the Alexandria database"}, "ground_state": {"method": "r²SCAN", "program": "our DFT code", "energy_above_hull_meV_per_atom": 67, "magnetic_order": "none"}, "notes_on_the_results": {"notes": ["Within 1.5 eV of the Fermi level the density of states, per eV and atom and averaged over about 0.1 eV, is highest (1.40) at the upper end of that range. Within 1.5 eV of the Fermi level it is lowest (0.67) at −1.00 eV."]}, "run_times": {"this_property": ["Our DFT code, r²SCAN single point with density of states (12 atoms, 392 k-points, 2,160-point k-mesh for the density of states): 1.9 min on 16 vCPUs (Intel Xeon)."]}}